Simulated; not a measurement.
{"defect": "a vacancy of O", "passivant": "F", "place": "0.6 Å into the amorphous SiO₂ from interface 1, 4H-SiC(11-20) under SiO₂", "stack": "SiO₂ on 4H-SiC(11-20)", "series": ["the passivants of one O vacancy (at O215, a vacancy of O) in a stack of SiO₂ on 4H-SiC(11-20), by the passivant"], "model": "The clean cell has 247 atoms and is 10.7 × 10.1 Å in the plane. It repeats 15 Å of 4H-SiC and 11 Å of amorphous SiO₂, with no vacuum. In the plane the 4H-SiC has r²SCAN's lattice constant (a = 3.078 Å). The film is one small, fully bonded network of about 2.2 g/cm³, which stands in for the glass. Interface 1 has seven Si–O, four C–Si and three C–O bonds to the film. Interface 2 has seven Si–O, five C–Si and two C–O bonds to the film. The cell is one of 48 networks that were annealed by switching bonds under a model of springs, with four H atoms on chosen sorts of site. The learned potential PET-MAD relaxed the lowest, and r²SCAN chose among eight for a low energy, a clean gap, a small field in the channel and a usual density. The cell was aged until 47 anneals and pushes with PET-MAD proposed nothing that r²SCAN put 0.01 eV lower. r²SCAN then relaxed its atoms and its period. A real interface has many local structures, and this is only one.", "method": "Plane-wave PAW DFT in our DFT code, with waves that fade out about a cutoff of 510 eV and end at 561, the one k-point (¼, ¼, ¼) and 0.01 eV of Gaussian smearing. The meta-GGA r²SCAN and the screened hybrid HSE06 each relaxed all the atoms, at a fixed lattice. The learned potential PET-MAD, which knows no charge, relaxed 48 starts of the bare defect and 48 with the passivant, and proposed their forms. Rough neutral single points, and then the relaxed states' orbitals, suggested which charges could be stable with the Fermi level between about -1.6 and 4.7 eV on HSE06's scale below. No charge past ±4 was tried, nor past ±2 in a cell that differs from the clean one only by an O atom or an added H. r²SCAN relaxed the likeliest forms, and any that were built by rule, with the charge +2, +1 or 0 when bare and +1, 0 or −1 with the passivant. In each charge that the bare defect or the passivated one held, it also relaxed any new form among the lowest two that another learned potential found from those forms and 32 or more distortions. For the bare and the passivated defect that search had two rounds, whose starts and forms are counted together, repeats included. The second had more and other distortions, and handed up to twice as many forms to r²SCAN. HSE06 relaxed the lowest of them, and further starts. Each charge's lowest state was then solved again with a free spin and a search for lower electronic states. A charge counts only if it stays at the defect, and its periodic images are removed by this study's own solution of Komsa and Pasquarello's model for layered dielectrics. The single points are only of the charges that HSE06 holds. So small a cell can't show a shallow level. A layer's band edges are calculated apart, in the same functional on a k-mesh, and lined up by the potential at its inner atoms. They are the bulk material's, and lack a thin layer's confinement, though a monolayer's are those of the lone sheet. A crystal's have r²SCAN's shift from spin–orbit coupling, which nothing else has, and a glass's lie in the tails of its bands. No energy has vibrations or temperature.", "known_errors": "Against 10 measured activation energies of H₂'s reaction with dangling bonds and of the H's loss, with zero-point terms, HSE06 was 0.35 eV off on average (16% of their size). That missed our marks, but beat predicting no change between like cases. The others' mean misses were: HISS 0.36 eV (17%), r²SCAN 0.39 eV (18%). At the Si and Ge of a channel, its barriers counted from H₂ in the gas were on average 0.33 eV too low (21%), and its energies to free an H atom 0.48 eV too high (18%). Some of the measured barriers count from H₂ dissolved in the oxide, which could move that first error by 0.1 eV (6%) either way. Those are all in Si, SiGe, SiC or SiO₂, and no other material's, passivant's or step's energy was checked. r²SCAN's anharmonic X–H stretches were on average 2.6% from 12 measured ones, some of them on free surfaces. That failed our check, as it did no better between like cases than predicting no change. Against 10 measured levels of dangling bonds at Si and SiC under SiO₂, HSE06 was 0.58 eV off on average (28% of the gap). That failed our check, as it did no better between like cases than predicting no change. On Si its +1/0 levels were on average 0.31 eV too low (28%), and its 0/−1 levels 0.13 eV too high (12%). On SiC those of a C adatom over a second-layer C, which may not be the measured centre, were 2.01 eV too high (62%). On the hollow site, which was tried afterwards, its +1/0 level was 0.43 eV too low (13%), and its 0/−1 level 0.92 eV too high (28%). Against 46 measured levels of main-group defects in bulk crystals, placed in the middle of such stacks' channels, HSE06 gave a value for 43, and was 0.13 eV off on average (7% of the gap). That missed our marks, but beat predicting no change between like cases. Against 24 measured levels of transition metals placed likewise, HSE06 was 0.18 eV off on average (13% of the gap). That passed our check. Against 9 measured levels in insulators, which are less surely assigned, HSE06 gave a value for 7, and was 0.54 eV off on average (8% of the insulator's calculated gap), mostly too low. That missed our marks, but beat predicting no change between like cases. Against 36 measured valence offsets at insulators, HSE06 was 0.73 eV off on average (36% of their size), mostly too low. That missed our marks, but beat predicting no change between like cases. HSE06's isotropic hyperfine couplings were a median of 22% from 9 measured ones. That missed our marks, but beat predicting no change between like cases. A 4×4 k-mesh moved r²SCAN's formation energies of seven defects by up to 0.03 eV (about 1%) in a stack on Si that is 12 Å wide, and a Si vacancy's by 0.18 eV (about 5%) in one of 11 Å. The search for forms had one round unless the method says two, and it can miss a lower one, above all in a glass. After one round, a harder search put some charge over 0.1 eV lower in r²SCAN in 18 of 70 random defects, by 0.55 eV on average (19% of those formation energies) and up to 1.3. After two, a third round did so in 8 of 50 others, by 0.47 eV on average (23% of those formation energies) and up to 1.0. A state with fewer than two unpaired electrons had our DFT code's light search for lower electronic states, and its standard one lowered none of 180 such states. In 139 defects, VASP's r²SCAN levels on the same structures differed by 0.02 eV on average (0.8% of the first layer's HSE06 gap). In 73 cases drawn at random, a wider search from another seed found a passivated form over 0.1 eV lower in r²SCAN for 21, by up to 3.44 eV (74% of its binding energy). In 69 cases, VASP's r²SCAN binding energy on the same structures differed by 0.03 eV on average (0.5%).", "notes": ["The lone interstitial: In HSE06's charge −1 it brings the new bond Si167–F248.", "Bare: The defect may have further levels in its own layer's wider gap, since a charge whose orbital lies in the bands of 4H-SiC can't be kept on it here.", "With the passivant: The defect may have further levels in its own layer's wider gap, since a charge whose orbital lies in the bands of 4H-SiC can't be kept on it here."], "conventions": "Edges, levels and orbitals count from each functional's own valence edge of 4H-SiC, where that layer comes nearest to the bare defect, though a lone interstitial inside that layer counts from the edge at its own place. A built-in field makes that edge vary with depth, which moves any energy that changes the charge. A binding energy is what it takes to remove the passivant, and a reaction energy is negative where passivation gives energy off. An energy at an edge or at mid-gap has the Fermi level there in 4H-SiC, and each defect in its lowest held charge. Atoms keep their numbers in the clean stack, added ones follow those, and z runs across the layers. Each near atom is at its periodic image nearest the defect, so a bond may cross the cell's edge. An IAO charge is an atom's charge in our DFT code's intrinsic atomic orbitals.", "band_edges_eV": {"HSE06": {"4H-SiC": {"valence": 0.0, "conduction": 3.13}, "amorphous SiO₂": {"valence": -2.39, "conduction": 5.08}}, "HISS": {"4H-SiC": {"valence": 0.0, "conduction": 3.67}, "amorphous SiO₂": {"valence": -2.72, "conduction": 5.82}}, "TASK": {"4H-SiC": {"valence": 0.0, "conduction": 2.96}, "amorphous SiO₂": {"valence": -2.21, "conduction": 6.28}}, "r²SCAN": {"4H-SiC": {"valence": 0.0, "conduction": 2.6}, "amorphous SiO₂": {"valence": -1.99, "conduction": 4.37}}, "G₀W₀ from HSE06, in the bulk crystal, on HSE06's scale, with no like correction to the defect's levels": {"known_error": "G₀W₀'s edges aren't shown to be better than the hybrids'. It has no vertex terms or vibrations, its gap of Si is 1.41 eV, or 26% over the 1.12 measured at room temperature, and a start from r²SCAN made seven crystals' gaps 6 to 15% narrower.", "4H-SiC": {"valence": -0.68, "conduction": 3.01}}}, "binding_energy_eV": {"against a free F atom": {"with both in charge +1": {"HSE06": 6.05, "HISS": 6.39, "r²SCAN": 6.09}, "with both in charge 0": {"HSE06": 3.28, "HISS": 3.39, "r²SCAN": 3.59}, "at the valence edge": {"HSE06": 6.05, "HISS": 6.07, "r²SCAN": 6.0}, "at mid-gap": {"HSE06": 4.61, "HISS": 4.89, "r²SCAN": 4.7}, "at the conduction edge": {"HSE06": 4.52, "HISS": 4.85, "r²SCAN": 4.75}}, "against interstitial F, as found at one place 5.4 Å into the amorphous SiO₂": {"at the valence edge, where HSE06 gives that the charge −1": {"HSE06": 5.26, "r²SCAN": 4.45}, "at mid-gap, where HSE06 gives that the charge −1": {"HSE06": 2.26, "r²SCAN": 1.85}, "at the conduction edge, where HSE06 gives that the charge −1": {"HSE06": 0.59, "r²SCAN": 0.6}}}, "reaction_energy_at_mid-gap_eV": {"exchanging atoms with F₂ molecules": {"HSE06": -3.84, "HISS": -4.24, "r²SCAN": -3.85}, "from HF, giving off 1/2 H₂": {"HSE06": -0.93, "HISS": -1.2, "r²SCAN": -1.03}}, "effect on the gap of 4H-SiC": {"bare, it has a deep level in the gap; with the passivant, it has a deep level in the gap": ["HSE06", "HISS"], "bare, it is neutral across the gap; with the passivant, it has a deep level in the gap": ["TASK", "r²SCAN"]}, "lowest_held_charges_as_the_Fermi_level_rises_through_that_gap": {"bare": {"HSE06": ["+2", "+1", "0"], "HISS": ["+2", "0"], "TASK": ["0"], "r²SCAN": ["0"]}, "passivated": {"HSE06": ["+1", "−1"], "HISS": ["+1", "−1"], "TASK": ["+1", "−1"], "r²SCAN": ["+1", "−1"]}}, "charge_transition_levels_eV": {"bare": {"+2/+1": {"HSE06": 0.0, "HISS": 0.33, "TASK": -0.42, "r²SCAN": -0.57}, "+1/0": {"HSE06": 0.13, "HISS": 0.33, "TASK": -0.17, "r²SCAN": -0.09}}, "passivated": {"+1/0, which are never the lowest together in HSE06": {"HSE06": 2.9, "HISS": 3.33, "TASK": 2.66, "r²SCAN": 2.41}, "+1/−1": {"HSE06": 2.4, "HISS": 2.77, "TASK": 2.1, "r²SCAN": 1.93}, "0/−1, which are never the lowest together in HSE06": {"HSE06": 1.9, "HISS": 2.21, "TASK": 1.54, "r²SCAN": 1.44}}}, "agreement_of_the_functionals": {"spread_of_the_binding_energy_at_mid-gap": "0.28 eV, or 6% of HSE06's binding energy", "all_give_the_reaction_with_the_elements_one_sign": true}, "bare_at_mid-gap_in_HSE06": [{"charge": "0", "net_spin_moment_mu_B": 0, "atoms": [{"atom": "Si181", "bonds_angstrom": {"O218": 1.62, "O206": 1.678, "C150": 1.941, "Si151": 2.427}, "bond_angles_degrees": [95.8, 103.2, 105.1, 107.0, 111.4, 130.3], "iao_charge": 1.23, "iao_charge_in_the_clean_stack": 1.65}, {"atom": "Si151", "bonds_angstrom": {"C152": 1.887, "C138": 1.903, "C158": 1.942, "Si181": 2.427}, "bond_angles_degrees": [88.6, 104.3, 107.3, 111.6, 112.0, 130.2], "iao_charge": 0.74, "iao_charge_in_the_clean_stack": 1.29}], "distances_across_the_defect_angstrom": {"Si181–Si151": 2.43}, "new_bonds_angstrom": {"Si151–Si181": 2.43}, "largest_move_of_a_host_atom_angstrom": {"within 5 Å": 0.44, "beyond": 0.21}, "included_correction_for_periodic_images_eV": 0.0}], "passivated_in_HSE06": [{"charge": "+1", "net_spin_moment_mu_B": 0, "atoms": [{"atom": "F248", "bonds_angstrom": {"Si181": 1.744, "Si151": 1.785}, "bond_angles_degrees": [126.7], "iao_charge": -0.43}, {"atom": "Si181", "bonds_angstrom": {"O218": 1.572, "O206": 1.639, "F248": 1.744, "C150": 1.841}, "bond_angles_degrees": [90.8, 101.6, 108.1, 116.6, 116.8, 119.5], "iao_charge": 1.67, "iao_charge_in_the_clean_stack": 1.65}, {"atom": "Si151", "bonds_angstrom": {"F248": 1.785, "C152": 1.83, "C158": 1.837, "C138": 1.838}, "bond_angles_degrees": [94.9, 105.1, 111.4, 111.5, 116.0, 116.2], "iao_charge": 1.28, "iao_charge_in_the_clean_stack": 1.29}], "distances_across_the_defect_angstrom": {"Si181–Si151": 3.15}, "new_bonds_angstrom": {"Si151–F248": 1.78, "Si181–F248": 1.74}, "largest_move_of_a_host_atom_angstrom": {"within 5 Å": 0.13, "beyond": 0.05}, "included_correction_for_periodic_images_eV": 0.12, "near_atoms_angstrom": {"F248": [0.2, -0.11, -0.38], "Si181": [-1.36, -0.88, -0.26], "Si151": [1.13, 0.21, -1.87], "O218": [-1.81, -0.48, 1.19], "O206": [-0.67, -2.36, -0.44], "O213": [-1.45, 2.12, -0.52], "O236": [0.71, 2.35, 1.17], "Si168": [0.07, 2.73, -0.26], "C152": [1.03, 2.03, -1.73], "C150": [-2.52, -0.62, -1.67], "O201": [-0.11, -0.8, 3.13], "C138": [0.14, -0.56, -3.21], "Si170": [-1.67, -0.83, 2.78], "C158": [2.81, -0.52, -1.77], "O216": [3.36, -0.7, 0.96], "O197": [2.23, -2.78, -0.29], "C156": [-0.87, -3.07, -1.7], "Si131": [-1.64, 0.04, -3.26], "Si185": [3.79, 0.2, -0.33]}}, {"charge": "0", "net_spin_moment_mu_B": 1, "atoms": [{"atom": "F248", "bonds_angstrom": {"Si181": 1.598}, "iao_charge": -0.51}, {"atom": "Si181", "bonds_angstrom": {"F248": 1.598, "O218": 1.613, "O206": 1.661, "C150": 1.885}, "bond_angles_degrees": [98.0, 102.3, 103.8, 110.8, 114.2, 128.0], "iao_charge": 1.66, "iao_charge_in_the_clean_stack": 1.65}, {"atom": "Si151", "bonds_angstrom": {"C138": 1.878, "C158": 1.879, "C152": 1.887}, "bond_angles_degrees": [111.1, 112.5, 113.2], "iao_charge": 0.77, "iao_charge_in_the_clean_stack": 1.29}], "distances_across_the_defect_angstrom": {"Si181–Si151": 3.17}, "new_bonds_angstrom": {"Si181–F248": 1.6}, "largest_move_of_a_host_atom_angstrom": {"within 5 Å": 0.53, "beyond": 0.39}, "hirshfeld_spins": {"Si151": 0.48}, "hyperfine_couplings_MHz": [{"atom": "Si151", "isotope": "Si-29", "isotropic": -614.0, "principal_values": [-761.5, -540.5, -540.0]}, {"atom": "F248", "isotope": "F-19", "isotropic": 501.3, "principal_values": [402.3, 406.8, 694.8]}, {"atom": "Si119", "isotope": "Si-29", "isotropic": -45.3, "principal_values": [-51.6, -42.9, -41.5]}, {"atom": "C138", "isotope": "C-13", "isotropic": 25.2, "principal_values": [20.0, 20.4, 35.2]}], "localised_orbitals": [{"eV": 1.72, "spin": "up", "filling": 1.0, "share_on_the_near_atoms": 0.8, "largest_shares": {"Si151": 0.42, "F248": 0.09, "C138": 0.08, "C158": 0.06}}, {"eV": 3.56, "spin": "down", "filling": 0.0, "share_on_the_near_atoms": 0.36, "largest_shares": {"Si151": 0.18, "Si119": 0.04, "C138": 0.03, "F248": 0.03}}], "included_correction_for_periodic_images_eV": 0.0}, {"charge": "−1", "net_spin_moment_mu_B": 0, "atoms": [{"atom": "F248", "bonds_angstrom": {"Si181": 1.603}, "iao_charge": -0.55}, {"atom": "Si181", "bonds_angstrom": {"F248": 1.603, "O206": 1.634, "O218": 1.644, "Si151": 2.382}, "bond_angles_degrees": [97.8, 100.9, 103.3, 104.2, 114.5, 131.1], "iao_charge": 1.43, "iao_charge_in_the_clean_stack": 1.65}, {"atom": "Si151", "bonds_angstrom": {"C138": 1.893, "C152": 1.896, "C158": 1.931, "Si181": 2.382}, "bond_angles_degrees": [104.3, 105.9, 108.1, 110.1, 110.3, 117.6], "iao_charge": 0.74, "iao_charge_in_the_clean_stack": 1.29}, {"atom": "C150", "bonds_angstrom": {"Si131": 1.807, "Si145": 1.809, "Si149": 1.821}, "bond_angles_degrees": [110.0, 110.1, 113.5], "iao_charge": -1.19, "iao_charge_in_the_clean_stack": -1.1}], "distances_across_the_defect_angstrom": {"Si181–Si151": 2.38}, "new_bonds_angstrom": {"Si151–Si181": 2.38, "Si181–F248": 1.6}, "broken_bonds_angstrom": {"C150–Si181": 3.04}, "largest_move_of_a_host_atom_angstrom": {"within 5 Å": 1.12, "beyond": 0.4}, "localised_orbitals": [{"eV": 1.31, "spin": "both", "filling": 1.0, "share_on_the_near_atoms": 0.62, "largest_shares": {"C150": 0.52}}], "included_correction_for_periodic_images_eV": 0.05}], "higher_forms_with_the_passivant": {"charge 0": {"HSE06": [{"eV_higher": 0.24, "net_spin_moment_mu_B": 1, "new_bonds_angstrom": {"Si151–Si181": 2.41, "Si181–F248": 1.58}, "broken_bonds_angstrom": {"C150–Si181": 3.32}}], "r²SCAN": [{"eV_higher": 0.1, "net_spin_moment_mu_B": 1, "new_bonds_angstrom": {"Si151–F248": 1.68}}, {"eV_higher": 0.14, "net_spin_moment_mu_B": 1, "new_bonds_angstrom": {"Si151–Si181": 2.4, "Si181–F248": 1.59}, "broken_bonds_angstrom": {"C150–Si181": 3.33}}, {"eV_higher": 0.2, "net_spin_moment_mu_B": 1, "new_bonds_angstrom": {"Si181–F248": 1.62}}, {"eV_higher": 0.63, "net_spin_moment_mu_B": 1, "new_bonds_angstrom": {"Si151–F248": 1.61}}]}, "charge −1": {"r²SCAN": [{"eV_higher": 0.29, "net_spin_moment_mu_B": 0, "new_bonds_angstrom": {"Si151–Si181": 2.37, "Si151–F248": 1.73}}]}}, "run_times": ["r²SCAN relaxation in our DFT code, 37 runs (246 to 248 atoms): 31 to 477 s each on 16 vCPUs (AMD EPYC, AMD EPYC 9755, Intel Xeon, Intel Xeon 6975P-C, Intel Xeon Platinum 8488C).", "search of the defect's forms with the learned potential PET-MAD, 6 runs (246 to 248 atoms): 194 to 559 s each on 16 vCPUs (AMD EPYC, Intel Xeon).", "r²SCAN single point with a search for lower states in our DFT code, 8 runs (246 to 248 atoms): 78 to 397 s each on 16 vCPUs (AMD EPYC, Intel Xeon).", "r²SCAN rough single points on the proposed forms in our DFT code, 13 runs (246 to 248 atoms): 18 to 363 s each on 16 vCPUs (AMD EPYC, Intel Xeon, Intel Xeon 6975P-C).", "relaxations with a learned potential, and not DFT, 14 runs (246 to 248 atoms): 7 to 18 s each on one shared H100.", "HSE06 relaxation in our DFT code, 9 runs (246 to 248 atoms): 175 to 1,344 s each on 16 vCPUs (AMD EPYC, Intel Xeon, Intel Xeon 6975P-C).", "HSE06 single point with a search for lower states in our DFT code (247 atoms): 29 s on one H200.", "HSE06 single point with a search for lower states in our DFT code, 7 runs (246 to 248 atoms): 619 to 1,493 s each on 16 vCPUs (AMD EPYC, AMD EPYC 9755, Intel Xeon, Intel Xeon 6975P-C).", "HISS single point with a search for lower states in our DFT code, 3 runs (246 atoms): 40 to 72 s each on one H100.", "HISS single point with a search for lower states in our DFT code (247 atoms): 47 s on one H200.", "TASK single point with a search for lower states in our DFT code, 3 runs (246 atoms): 10 to 19 s each on one H100.", "TASK single point with a search for lower states in our DFT code, 4 runs (247 atoms): 69 to 263 s each on 16 vCPUs (AMD EPYC, Intel Xeon).", "HISS single point with a search for lower states in our DFT code, 3 runs (247 atoms): 991 to 2,183 s each on 16 vCPUs (Intel Xeon, Intel Xeon 6975P-C).", "r²SCAN relaxation in our DFT code, 6 runs (248 atoms): 12 to 52 s each on one H100."]}